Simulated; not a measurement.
{"formula": "Ti3Sb2", "space_group": "Pnma", "property": "electric field gradients and quadrupole couplings", "method": {"name": "r²SCAN", "program": "dft", "known_error": "In our tests on 74 crystals, none a known magnet or with a U, 83 quadrupole couplings lay typically 10% from the measured ones, but small ones can be far off, and in four salts with nearly degenerate d orbitals Fe's Mössbauer splittings were mostly 1.6 to 3 times too large."}, "notes": ["The gradients are for atoms at rest. Vzz is the tensor's principal value of largest size. A coupling is the size of eQVzz/h, for the isotope's tabulated quadrupole moment Q (Stone, IAEA, INDC(NDS)-0833, 2021). A site's number counts its element's sites in the structure's order.", "Spin–orbit coupling is left out, which can move the gradients at and beside Sb. In our tests it moved some heavy elements' by next to nothing, and Bi's in Bi₂Se₃ by over half.", "The gradients are those of the magnetic state, whose order, uneven filling of the orbitals or slight distortion can give a site a gradient or an asymmetry that the structure's symmetry forbids. Where it makes a site's atoms differ, the largest is given. An NQR line leaves out the hyperfine field of that order, which would split it.", "The remaining notes are on the crystal's structure and ground state.", "r²SCAN can give a metal moments that are too large, or that the real one lacks, and can choose the wrong order."], "caution": "Some of these results are doubtful; see the notes after them.", "structure": {"cell": {"a": 10.712, "b": 3.841, "c": 9.757}, "sites": [["Ti", "4c", 0.0414, 0.25, 0.1189], ["Ti", "4c", 0.2116, 0.25, 0.7856], ["Ti", "4c", 0.3632, 0.25, 0.0876], ["Sb", "4c", 0.3045, 0.25, 0.4948], ["Sb", "4c", 0.4669, 0.25, 0.8258]], "relaxed_in": "r²SCAN", "starting_structure": "a guess, made by putting other elements into a known structure and scaling its cell"}, "values": {"sites": {"Ti1": {"Vzz_1e21_V_per_m2": -1.44, "asymmetry": 0.58, "isotope": "49Ti", "quadrupole_coupling_size_MHz": 8.6, "highest_NQR_line_MHz": 1.78}, "Ti2": {"Vzz_1e21_V_per_m2": -2.5, "asymmetry": 0.64, "isotope": "49Ti", "quadrupole_coupling_size_MHz": 14.9, "highest_NQR_line_MHz": 3.06}, "Ti3": {"Vzz_1e21_V_per_m2": -1.67, "asymmetry": 0.52, "isotope": "49Ti", "quadrupole_coupling_size_MHz": 9.97, "highest_NQR_line_MHz": 2.08}, "Sb1": {"Vzz_1e21_V_per_m2": 7.71, "asymmetry": 0.04, "Vzz_axis": "along c", "isotope": "121Sb", "quadrupole_coupling_size_MHz": 101, "highest_NQR_line_MHz": 30.3}, "Sb2": {"Vzz_1e21_V_per_m2": -1.38, "asymmetry": 0.42, "Vzz_axis": "at 37° to its shortest bond (to Ti)", "isotope": "121Sb", "quadrupole_coupling_size_MHz": 18.1, "highest_NQR_line_MHz": 5.25}}}, "ground_state": {"method": "r²SCAN", "program": "dft", "energy_above_hull_meV_per_atom": 28, "magnetic_order": "antiferromagnetic"}, "notes_on_the_results": {"notes": ["By Löwdin's projections, Sb1's p orbital along the axis of Vzz holds 1.27 electrons, and the two across it 1.30 each on average; Sb2's p orbital along the axis of Vzz holds 1.30 electrons, and the two across it 1.29 each on average. These counts move charge from anions to cations, so they compare only between sites with like neighbours, and to about 0.03 electron. In our tests an imbalance of under 0.2 electron followed the gradient poorly.", "At Ti1, Ti2 and Ti3, a coarser mesh of k-points may change the gradient by up to a quarter, or by 0.04 × 10²¹ V/m² where it is small."]}, "run_times": {"this_property": ["r²SCAN single point with electric field gradients, 2 runs (20 atoms, spin-polarised): 3.2 min (240 k-points) and 7.2 min (480 k-points) on 16 vCPUs (Intel Xeon).", "r²SCAN single point (20 atoms, 240 k-points, spin-polarised): 4.5 min on 16 vCPUs (Intel Xeon).", "Together these used 4.0 vCPU-hours."]}}